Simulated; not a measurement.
{"formula": "CuAlO2", "space_group": "R-3m", "property": "formation and cohesive energy", "units": {"formation energy": "eV per atom", "cohesive energy": "eV per atom"}, "notes": ["These energies are for 0 K, without zero-point motion, and without spin–orbit coupling unless their method names it.", "The starting structure is a calculated one from the Materials Project, with 4 atoms in the primitive cell.", "A method without structure_from relaxed the crystal itself. Its time sums all of its runs on this crystal, with any search of magnetic orders. A method with structure_from starts from that ground state, whose runs its time leaves out, and so does one with relaxed_again_from, which then relaxes the crystal by its own method. Runs on elements and free atoms, which many crystals share, are mostly left out too. Machines differ, so like runs' times can differ severalfold. K-points are counted before symmetry."], "calculated": {"the local density approximation": [{"method": "LDA", "program": "dft", "notes": ["Its PAW files were made for PBE, and in tests two programs' LDA formation energies typically differed by 0.01 eV per atom, and by 0.02 in oxides."], "values": {"formation energy": -2.364}, "vCPU_hours": 0.024, "longest_run": "LDA relaxation (4 atoms, 256 k-points, 5 steps): 5 s on 4 vCPUs (Intel Xeon)"}], "GGAs": [{"method": "BLYP", "program": "dft", "values": {"formation energy": -2.227}, "vCPU_hours": 0.03, "longest_run": "BLYP relaxation (4 atoms, 256 k-points, 6 steps): 7 s on 4 vCPUs (Intel Xeon)"}, {"method": "PBE", "program": "dft", "values": {"formation energy": -2.042}, "vCPU_hours": 0.03, "longest_run": "PBE relaxation (4 atoms, 256 k-points, 5 steps): 7 s on 4 vCPUs (Intel Xeon)"}, {"method": "PBEsol", "program": "dft", "values": {"formation energy": -2.111}, "vCPU_hours": 0.026, "longest_run": "PBEsol single point with band energies (4 atoms, 256 k-points, bands at 157 k-points): 6 s on 4 vCPUs (Intel Xeon)"}, {"method": "revPBE", "program": "dft", "values": {"formation energy": -1.907}, "vCPU_hours": 0.027, "longest_run": "revPBE single point (4 atoms, 256 k-points, spin-polarised): 5 s on 4 vCPUs (Intel Xeon)"}, {"method": "RPBE", "program": "dft", "values": {"formation energy": -1.894}, "vCPU_hours": 0.031, "longest_run": "RPBE single point (4 atoms, 1,323 k-points): 7 s on 4 vCPUs (AMD EPYC)"}], "GGAs with dispersion forces": [{"method": "PBE+D3", "program": "dft", "values": {"formation energy": -2.07}, "vCPU_hours": 0.023, "longest_run": "PBE+D3 relaxation (4 atoms, 256 k-points, 6 steps): 5 s on 4 vCPUs (Intel Xeon)"}, {"method": "revPBE+D3", "program": "dft", "values": {"formation energy": -1.967}, "vCPU_hours": 0.04, "longest_run": "revPBE+D3 single point (4 atoms, 1,323 k-points): 17 s on 4 vCPUs (Intel Xeon)"}], "meta-GGAs": [{"method": "r²SCAN", "program": "dft", "values": {"formation energy": -2.287, "cohesive energy": 5.58}, "vCPU_hours": 0.03, "longest_run": "r²SCAN single point (4 atoms, 256 k-points, spin-polarised): 7 s on 4 vCPUs (Intel Xeon)"}, {"method": "r²SCAN+D3", "program": "dft", "values": {"formation energy": -2.301}, "vCPU_hours": 0.032, "longest_run": "r²SCAN+D3 single point with band energies (4 atoms, 256 k-points, bands at 157 k-points): 7 s on 4 vCPUs (Intel Xeon)"}, {"method": "r²SCAN+D4", "program": "dft", "values": {"formation energy": -2.319}, "vCPU_hours": 0.029, "longest_run": "r²SCAN+D4 relaxation (4 atoms, 256 k-points, 6 steps): 8 s on 4 vCPUs (Intel Xeon)"}, {"method": "r²SCAN+rVV10", "program": "dft", "values": {"formation energy": -2.326, "cohesive energy": 5.72}, "vCPU_hours": 0.028, "longest_run": "r²SCAN+rVV10 single point (4 atoms, 1,323 k-points): 7 s on 4 vCPUs (Intel Xeon)"}], "hybrid functionals": [{"method": "B3LYP", "program": "dft", "values": {"formation energy": -2.382}, "vCPU_hours": 0.13, "longest_run": "B3LYP relaxation (4 atoms, 196 k-points, 5 steps): 15 s on 16 vCPUs (Intel Xeon)"}, {"method": "HSE06", "program": "dft", "values": {"formation energy": -2.191}, "vCPU_hours": 0.14, "longest_run": "HSE06 relaxation (4 atoms, 196 k-points, 6 steps): 15 s on 16 vCPUs (Intel Xeon)"}, {"method": "HSE06+D3", "program": "dft", "values": {"formation energy": -2.202}, "vCPU_hours": 0.17, "longest_run": "HSE06 single point with band energies (4 atoms, 256 k-points, bands at 4 k-points): 16 s on 16 vCPUs (AMD EPYC)"}, {"method": "HSEsol", "program": "dft", "values": {"formation energy": -2.266}, "vCPU_hours": 0.24, "longest_run": "HSEsol relaxation (4 atoms, 196 k-points, 5 steps): 35 s on 16 vCPUs (AMD EPYC)"}, {"method": "PBE0", "program": "dft", "values": {"formation energy": -2.208}, "vCPU_hours": 0.22, "longest_run": "PBE0 relaxation (4 atoms, 196 k-points, 6 steps): 36 s on 16 vCPUs (AMD EPYC)"}, {"method": "r²SCAN0", "program": "dft", "values": {"formation energy": -2.38}, "vCPU_hours": 0.12, "longest_run": "r²SCAN0 relaxation (4 atoms, 196 k-points, 6 steps): 11 s on 16 vCPUs (AMD EPYC)"}, {"method": "r²SCANh", "program": "dft", "values": {"formation energy": -2.326}, "vCPU_hours": 0.13, "longest_run": "r²SCANh single point with band energies (4 atoms, 256 k-points, bands at 5 k-points): 11 s on 16 vCPUs (Intel Xeon)"}]}, "notes_on_the_results": {"notes_on_several_methods": [{"methods": ["r²SCAN", "r²SCAN+D3", "r²SCAN+D4", "r²SCAN+rVV10"], "note": "r²SCAN binds monovalent Cu in oxides too weakly against divalent Cu and the metal."}]}}